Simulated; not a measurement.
{"formula": "Ba2NpHfO6", "space_group": "C2/m", "property": "band gap", "method": {"name": "HSE06, without phonons or spin–orbit coupling", "program": "dft", "known_error": "We have no test on such magnets, and in our tests on four magnetic dioxides of actinides HSE06 missed the measured gap by 0.3 eV on average."}, "notes": ["Whether the gap is direct is judged in the zone of the magnetic cell, which is twice as large as the crystal's primitive cell and folds its bands.", "Spin–orbit coupling, which is left out, splits a partly filled f shell, and may change this gap markedly.", "The remaining notes are on the crystal's structure and ground state.", "A partly filled 5f shell has several states in r²SCAN, and a calculation can end in one that is up to 0.1 eV per atom above the lowest, with another gap and another ranking of the magnetic orders.", "The ground state's moments on neptunium are the spins alone, without the orbital moments that spin–orbit coupling brings. The real moments on neptunium, and their order, may be quite different, or they may vanish.", "r²SCAN puts the filled 5f levels of neptunium too high and the empty ones too low, so the real gap may be much wider than r²SCAN's, as it was by 1.5 to 2 eV in our tests of three dioxides.", "r²SCAN can choose the wrong magnetic order, or give one to a crystal that really has none."], "structure": {"cell": {"a": 10.491, "b": 6.063, "c": 6.098, "beta": 125.4}, "sites": [["Ba", "4i", 0.2494, 0, 0.7461], ["Np", "2a", 0, 0, 0], ["Hf", "2d", 0, 0.5, 0.5], ["O", "4i", 0.2585, 0, 0.2023], ["O", "8j", 0.0297, 0.2576, 0.2889]], "relaxed_in": "r²SCAN", "starting_structure": "a calculated one from the Open Quantum Materials Database"}, "values": {"band_gap_eV": 3.74, "gap_type": "direct", "least_direct_gap_eV": 3.74, "band_gap_with_spin_orbit_eV": null}, "ground_state": {"method": "r²SCAN", "program": "dft", "energy_above_hull_meV_per_atom": 14, "band_gap_eV": 1.76, "band_gap_with_spin_orbit_eV": 1.68, "magnetic_order": "antiferromagnetic"}, "notes_on_the_results": {"notes": ["HSE06 with spin–orbit coupling isn't set up here for magnets. The change that the coupling makes in r²SCAN would leave a gap of 3.66 eV, but what it does to this partly filled shell there needn't hold in HSE06.", "The remaining notes are on the crystal's structure and ground state.", "The crystal's relaxation began in space group P-1 with 10 atoms in the primitive cell, and ended within 0.03 Å of the higher symmetry of space group C2/m."]}, "run_times": {"this_property": ["HSE06 single point with band energies, 2 runs (20 atoms, 24 k-points, bands at 4 k-points, spin-polarised): 7.6 to 11 min each on 16 vCPUs.", "PBEsol+U single point, 2 runs (20 atoms, 12 k-points, spin-polarised): 34 s to 4.6 min each on 4 vCPUs (Intel Xeon).", "PBEsol+U search for the lowest filling of the orbitals (20 atoms, 12 k-points, spin-polarised, light settings): 5.9 min on 4 vCPUs (Intel Xeon).", "Together these used 5.8 vCPU-hours."]}}